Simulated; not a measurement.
{"formula": "Ti2Ga", "space_group": "P6_3/mmc", "property": "phonon-limited electrical resistivity", "method": {"name": "An attempt at harmonic phonons and their coupling to the electrons by linear response in r²SCAN, without spin–orbit coupling, and then at the Boltzmann equation, whose result our own script scales to the converged plasma energy", "program": "dft", "known_error": "In our tests it gave 0.35 to 1.6 times the measured resistivities of 37 compounds, and typically 0.85 times."}, "notes": ["Spin fluctuations are left out, and if they are strong here they would add to the resistivity.", "The remaining notes are on the crystal's structure and ground state.", "r²SCAN can give a metal moments that are too large, or that the real one lacks, and can choose the wrong order."], "caution": "Some of these results are doubtful; see the notes after them.", "structure": {"cell": {"a": 4.519, "c": 5.467}, "sites": [["Ti", "2a", 0, 0, 0], ["Ti", "2c", "1/3", "2/3", 0.25], ["Ga", "2d", "1/3", "2/3", 0.75]], "relaxed_in": "r²SCAN", "starting_structure": "a measured one from the Crystallography Open Database"}, "values": {"resistivity_300K_microohm_cm": null}, "ground_state": {"method": "r²SCAN", "program": "dft", "energy_above_hull_meV_per_atom": 0, "magnetic_order": "ferromagnetic"}, "notes_on_the_results": {"notes": ["No value is given. The ground state has moments, which a run in PBEsol didn't keep, and this calculation is of the crystal without them.", "The run's numbers follow all the same. They may be far off.", "The DFT code relaxed the crystal again in r²SCAN, where its volume is 1.0% smaller. Linear response gave its harmonic phonons and their coupling to the electrons, on a mesh that stands for a supercell 14 Å wide. The electrons' smearing of 0.4 eV, with which the phonons were calculated, can hide a weak charge-density wave. For the sums over the Fermi surface, the phonons and their coupling were interpolated onto a much denser mesh.", "By the Boltzmann equation, phonons give a perfect crystal 59.4 μΩ cm at 300 K, as the inverse of its mean conductivity. It is 92.4 in the plane of a and b, and 34.7 along c.", "Carriers, in r²SCAN: a plasma energy of 3.59 eV, 1.14 states per eV per atom at the Fermi level, and a root mean square speed of 0.26 × 10⁶ m/s. The plasma energy is a root mean square over directions. It is 2.69 in the plane of a and b, and 4.91 along c. The density of states is averaged over much less than 0.1 eV, and a mean over that range differs from it.", "Scattering: λ = 0.67, and λ_tr = 0.75 with each collision counted by how much it turns the current. Half of λ_tr comes from phonons under 20.6 meV. The lifetime, by Drude's formula, is 6.40 fs.", "In μΩ cm, the resistivity is 1207 λ_tr over the square of the plasma energy in eV, times 0.94 for how fully 300 K excites the phonons, and times 0.90 for the rest: the current favours the states that scatter least, and the bands change within kT of the Fermi level. With only the temperature and the phonons' excitation changed, as in Ziman's formula, it rises by 0.373% per K at 300 K, and falls to 7.7 μΩ cm at 77 K, where that formula errs high. Half of the resistivity at 77 K comes from phonons under 18.8 meV.", "The mean free path, weighted by the current, is 2.07 nm. That is so short that a real crystal's resistivity would begin to saturate, below this value. A square wire 8 nm wide along c, the best of three directions at right angles, would have 40.3 μΩ cm, if its walls scatter every electron diffusely. Wires in other directions may differ: in our two tests on cubic metals, they gave up to 7% more in NiAl, and about twice as much in ReO₃.", "By Drude's formula, the resistivity is scaled from the plasma energy on the Fermi surface's mesh to the converged one. The mean free path isn't scaled, and its change with the mesh isn't given. With an eighth of the points on the mesh for the Fermi surface, the resistivity comes out 11% higher, and changes by up to 15% along single directions, and the wire's differs by 7%. That is usually mostly the coarser mesh's own error, and no error bar. The density of states on the mesh for the Fermi surface is 3% above the converged one, so λ is probably about as much too high. The figure that is given for the states at the Fermi level is the converged one, and not the mesh's. The phonons' own mesh wasn't refined. The phonons were calculated directly at none of the wavevectors that would double the primitive cell, so an instability there could be missed.", "The remaining notes are on the crystal's structure and ground state.", "In its magnetic order, a distortion shifts atoms by up to 0.06 Å, which is averaged out in the structure that is given."]}, "run_times": {"this_property": ["r²SCAN single point, 2 runs (6 atoms): 5 s (5×5×5 k-mesh) and 11 s (1,089 k-points) on 4 vCPUs (AMD EPYC).", "r²SCAN relaxation (6 atoms, 448 k-points, 5 steps): 13 s on 4 vCPUs (AMD EPYC).", "r²SCAN DFPT electron–phonon coupling with its ground state, Boltzmann resistivity and Eliashberg equations (6 atoms, 6×6×6 k-mesh, 3×3×3 q-mesh, 18×18×18 fine k- and q-mesh): 39 min on 16 vCPUs (AMD EPYC).", "Together these used 10 vCPU-hours."]}}